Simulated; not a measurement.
{"formula": "Ti4CoZn", "space_group": "P4/mmm", "property": "magnetic moments under pressure", "method": {"name": "r²SCAN, from cells of slightly less and more volume with the shape and atoms relaxed, at 0 K", "program": "dft", "known_error": "In our tests of r²SCAN on three strongly magnetic metals, the net moment's fall with pressure was within 12% of the measured one in two of them, but three times too small in YFe₂, and in 29 crystals whose d ln m/d ln V was 1 or more, another meta-GGA found no magnetic order in half, and typically differed by a factor of two in the rest."}, "notes": ["The remaining notes are on the crystal's structure and ground state.", "r²SCAN can give a metal moments that are too large, or that the real one lacks, and can choose the wrong order."], "caution": "The crystal's structure or ground state is in some doubt; see the notes after the results.", "values": {"log_moment_slope_with_log_volume": 2.09, "hydrostatic_bulk_modulus_GPa": 129}, "structure": {"cell": {"a": 2.988, "c": 10.241}, "sites": [["Ti", "2g", 0, 0, 0.3272], ["Ti", "2h", 0.5, 0.5, 0.1467], ["Co", "1a", 0, 0, 0], ["Zn", "1d", 0.5, 0.5, 0.5]], "relaxed_in": "r²SCAN", "starting_structure": "a calculated one from the Open Quantum Materials Database"}, "ground_state": {"method": "r²SCAN", "program": "dft", "energy_above_hull_meV_per_atom": 0, "magnetic_order": "antiferromagnetic", "kind_of_order_is_decided_in_this_method": false}, "notes_on_the_results": {"notes": ["With 2% less and more volume (steps of 0.02 in ln V), and the shape and atoms relaxed, in the same magnetic order, the pressure changes by +2.70 and −2.48 GPa, which is a bulk modulus of 129 GPa. Each 1% of volume changes a by 0.29% and c by 0.43%.", "The integral of the spin density's size, which is 0.35 μB per atom, changes by −4.20% when squeezed and by +4.14% when stretched, so d ln m/d ln V is 2.09.", "The remaining notes are on the crystal's structure and ground state.", "The magnetic order is undecided, since the lowest states are too close to rank with confidence."]}, "run_times": {"this_property": ["r²SCAN relaxation in a fixed cell, 5 runs (12 atoms, 576 k-points, spin-polarised): from 19 s (1 step) to 49 s (4 steps) on 16 vCPUs (AMD EPYC), summing to 2.2 min."]}}